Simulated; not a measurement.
{"material": "amorphous SiO₂/largely crystalline HfO₂ with an oxide layer of 75% Pm and 25% Lu", "family": "dipole layers between amorphous silica and largely crystalline hafnia", "design": {"dopant": "Pm", "codopant": "Lu", "share": 25}, "added_cations_1e14_per_cm2": {"Lu": 1.81, "Pm": 5.44}, "method": "Learned potentials made this structure. NEP89 quenched the two films, and PET-MAD relaxed them, and then, with every mass set to 25 u, melted the middle of the stack at 5000 K, held it at 3200 K for 4.5 ps, cooled it to 1400 K in 9 ps and then to 100 K, and relaxed it. r²SCAN in our DFT code at 500 eV (PAW, Γ point, dipole correction) then relaxed it for up to 12 steps, towards 0.12 eV/Å. Atoms tagged 0 stayed where the potentials put them, and those tagged 2 moved as one body. The undoped stacks' and crystalline oxides' values were calculated beforehand in our DFT code, with the same PAW files. A threshold shift is the vacuum step of a blank, which is the same stack with a layer of HfO₂, less this stack's. The learned potential is poor for open 4f shells, so it melted La in place of Pm, and only the DFT relaxation tells the two apart. There Pm is trivalent, with its 4f electrons held in the core, so their levels are left out of the gap.", "check_against_measurements": "This method missed its check: for six elements, differences between mean shifts were 0.32 V off, where 0.25 was allowed and predicting no change gives 0.44. That supports a large change's direction, and not its size. The other quantities are unchecked. No measured shift was compared for Lu. No measured shift was compared for Pm.", "limits": "There is no silicon channel, gate metal or fixed charge, and the layer was put at the interface by hand. The potentials have no explicit long-range electrostatics. PET-MAD's energies favour large dipoles more than r²SCAN's do, so it probably exaggerates differences between layers. The slab's free faces can set its gap. The melt's height is fixed by an assumed volume for each oxide, which the added thickness mostly repeats.", "note": "This is one small glass. Its step scatters from glass to glass by 0.6 to 1.2 V, depending on the layer, so only the mean of many is a prediction. A state's shares are as our DFT code divides it among the atoms, and another division would give other shares.", "caution": "Some of these results are doubtful; see the notes after them.", "zero_of_the_shifts": "The blank only adds HfO₂ to HfO₂, which should shift nothing, yet its vacuum step lies 0.26 ± 0.05 V from that of the stack with no layer, for an unknown cause. So the zero of these shifts is unsure by about that much, and those from the blank were mostly more negative than the measured ones.", "threshold_shift_of_all_cells_V": {"mean": -0.465, "standard_error": 0.071, "cells": 128, "mean_from_the_stack_with_no_layer": -0.201}, "r2SCAN": {"vacuum_step_hafnia_less_silica_eV": -2.194, "slab_gap_eV": 3.543, "highest_filled_state_shares": {"O": 0.95, "Si": 0.02, "Hf": 0.0, "Pm": 0.02, "Lu": 0.0}, "lowest_empty_state_shares": {"O": 0.48, "Si": 0.0, "Hf": 0.49, "Pm": 0.03, "Lu": 0.0}, "threshold_shift_V": 0.602, "largest_force_left_eV_per_angstrom": 0.063, "dopants": {"Lu": {"effective_coordination_number": 5.16, "oxygen_bond_angstrom": 2.214, "share_of_its_oxygens_on_Si": 0.44, "share_of_its_oxygens_on_Hf": 0.67}, "Pm": {"effective_coordination_number": 4.97, "oxygen_bond_angstrom": 2.359, "share_of_its_oxygens_on_Si": 0.36, "share_of_its_oxygens_on_Hf": 0.71}}, "Si_O_Si_bridges": 42, "oxygens_on_one_Si": 13, "O_O_bonds": 0}, "structure_from_the_learned_potentials": {"cell_angstrom": [10.5, 10.5, 29.0], "elements": "O O O Si O Si O Si O O O Si Si O Si O Si O O Si O O O Si Si O O O Si Si O Si O Si O Si O Si O Si O O Si O Si O O O O Si O O O O O O O O O O Si O Si O Si O O O O O Si O O O O O Hf O Hf Hf Hf Hf O O O O Hf O O Hf O O Hf O O Hf O O Hf O O O Hf O O O O Hf O Hf Hf O O O Hf O Hf O Hf O Hf O O Hf O O O O O O O O O O Hf Hf O Hf O Hf O O Hf O Pm O O O O O O O O Lu O O O Lu O Pm Pm Pm Pm Pm", "tags": "00010110010111000001011011011100011010101001101101001010110000110101000111112111221121212222221222112111212122122211121211122221211211212212211211111111111111111111", "positions_angstrom": [[5.747, 2.725, 7.571], [1.735, 3.892, 5.602], [0.318, 4.396, 7.749], [6.419, 2.883, 9.049], [6.294, 5.914, 7.431], [4.925, 2.482, 11.667], [1.396, 3.945, 10.247], [0.259, 4.372, 6.121], [9.318, 0.576, 5.34], [7.545, 7.383, 14.206], [5.131, 6.697, 5.335], [9.747, 0.817, 11.623], [0.742, 4.952, 9.218], [8.208, 1.302, 11.916], [8.843, 1.992, 6.001], [10.344, 5.91, 5.718], [7.461, 5.685, 8.533], [9.013, 8.357, 5.98], [1.593, 8.544, 7.704], [6.883, 8.007, 10.707], [6.5, 4.325, 5.38], [5.535, 8.684, 9.828], [0.431, 1.838, 12.058], [5.953, 2.95, 5.982], [1.606, 7.82, 9.133], [6.029, 7.541, 12.054], [3.918, 0.04, 8.567], [9.909, 5.607, 9.974], [9.972, 6.952, 10.884], [4.255, 8.906, 8.947], [9.634, 3.344, 5.511], [9.035, 6.769, 6.182], [1.346, 0.962, 8.373], [6.137, 4.016, 14.217], [5.572, 0.965, 11.563], [6.416, 5.857, 5.802], [0.292, 8.113, 10.021], [2.049, 9.017, 6.222], [7.091, 1.471, 9.507], [10.226, 0.905, 8.404], [7.055, 6.654, 9.751], [4.352, 7.884, 7.674], [3.193, 3.701, 6.33], [1.766, 6.233, 8.967], [6.031, 7.196, 13.608], [0.735, 9.336, 5.364], [2.899, 8.551, 9.862], [7.742, 4.167, 14.436], [9.304, 1.963, 7.57], [9.064, 4.571, 18.457], [8.743, 6.346, 7.755], [9.842, 10.011, 7.677], [9.886, 6.235, 14.924], [4.4, 3.028, 5.417], [10.144, 9.914, 12.315], [3.531, 5.275, 6.811], [5.341, 3.221, 10.245], [5.689, 3.223, 12.901], [7.236, 1.981, 5.666], [2.794, 10.474, 6.329], [9.833, 9.723, 6.077], [7.792, 6.409, 5.227], [7.048, 0.647, 10.928], [7.441, 9.595, 10.858], [3.943, 6.858, 6.437], [9.893, 0.776, 9.972], [7.516, 4.09, 8.85], [0.274, 6.645, 12.264], [2.828, 7.73, 5.624], [3.059, 2.506, 7.452], [2.815, 0.906, 7.682], [4.872, 9.738, 17.112], [2.483, 8.166, 20.122], [5.368, 0.207, 19.679], [2.803, 0.206, 19.079], [5.584, 3.297, 15.612], [0.531, 5.629, 23.343], [7.588, 4.8, 19.065], [0.626, 7.362, 19.649], [4.151, 9.17, 18.907], [2.282, 8.294, 22.238], [7.53, 5.63, 23.343], [7.788, 9.872, 18.643], [9.374, 8.109, 20.18], [7.532, 6.882, 21.759], [5.818, 2.725, 20.054], [9.28, 8.293, 22.241], [8.361, 7.52, 16.998], [7.529, 4.158, 21.955], [5.778, 3.042, 22.245], [0.53, 9.409, 21.955], [9.279, 4.482, 23.77], [7.532, 0.378, 23.349], [7.528, 1.632, 21.767], [6.326, 5.569, 16.793], [0.53, 0.377, 23.349], [5.785, 9.731, 23.77], [2.28, 4.48, 23.772], [3.453, 9.414, 14.902], [2.432, 3.03, 20.086], [7.533, 9.411, 21.952], [4.541, 4.755, 18.795], [1.23, 0.238, 17.696], [9.925, 3.429, 19.198], [5.775, 1.674, 23.721], [2.17, 0.051, 16.068], [2.279, 6.922, 23.71], [3.964, 1.866, 19.58], [5.78, 6.925, 23.712], [4.029, 5.63, 23.341], [8.697, 9.584, 16.738], [4.027, 4.157, 21.952], [9.278, 9.729, 23.773], [9.282, 1.672, 23.721], [5.699, 0.913, 16.415], [8.877, 4.31, 16.862], [1.339, 4.002, 18.637], [2.278, 1.67, 23.723], [8.063, 5.945, 15.636], [5.778, 4.484, 23.767], [6.056, 3.882, 17.88], [7.13, 2.022, 17.861], [10.026, 8.914, 15.396], [2.278, 3.04, 22.248], [0.53, 6.882, 21.757], [4.031, 6.882, 21.757], [2.283, 9.728, 23.768], [5.657, 5.604, 14.02], [9.283, 6.923, 23.715], [0.62, 2.809, 14.625], [9.857, 0.678, 17.151], [0.53, 1.63, 21.766], [4.529, 2.225, 17.652], [5.426, 7.968, 20.041], [9.278, 3.042, 22.246], [3.787, 6.307, 19.748], [4.027, 1.631, 21.765], [5.783, 8.294, 22.238], [1.587, 2.268, 17.618], [4.032, 0.377, 23.348], [4.035, 9.41, 21.954], [1.846, 5.075, 17.016], [7.132, 1.009, 19.602], [0.53, 4.157, 21.955], [1.34, 4.066, 12.558], [0.654, 8.669, 18.057], [7.485, 0.254, 15.688], [10.062, 5.9, 18.57], [1.916, 5.667, 19.755], [4.482, 0.766, 14.917], [3.346, 2.34, 11.934], [3.831, 7.344, 18.057], [4.936, 7.993, 14.488], [0.587, 7.176, 16.346], [2.676, 9.745, 13.199], [2.415, 7.746, 15.525], [8.552, 7.548, 11.418], [9.601, 8.091, 13.43], [2.948, 4.471, 14.274], [7.493, 7.318, 19.176], [2.188, 0.306, 11.424], [9.217, 2.368, 15.437], [3.849, 5.992, 15.901], [2.752, 2.571, 15.488]]}, "structure_after_r2SCAN": {"cell_angstrom": [10.5, 10.5, 29.0], "elements": "O O O Si O Si O Si O O O Si Si O Si O Si O O Si O O O Si Si O O O Si Si O Si O Si O Si O Si O Si O O Si O Si O O O O Si O O O O O O O O O O Si O Si O Si O O O O O Si O O O O O Hf O Hf Hf Hf Hf O O O O Hf O O Hf O O Hf O O Hf O O Hf O O O Hf O O O O Hf O Hf Hf O O O Hf O Hf O Hf O Hf O O Hf O O O O O O O O O O Hf Hf O Hf O Hf O O Hf O Pm O O O O O O O O Lu O O O Lu O Pm Pm Pm Pm Pm", "tags": "00010110010111000001011011011100011010101001101101001010110000110101000111112111221121212222221222112111212122122211121211122221211211212212211211111111111111111111", "positions_angstrom": [[5.747, 2.725, 7.571], [1.735, 3.892, 5.602], [0.318, 4.396, 7.749], [6.425, 2.889, 9.036], [6.294, 5.914, 7.431], [4.978, 2.567, 11.65], [1.492, 3.975, 10.221], [0.259, 4.372, 6.121], [9.318, 0.576, 5.34], [7.621, 7.659, 14.043], [5.131, 6.697, 5.335], [9.841, 0.951, 11.602], [0.8, 4.95, 9.194], [8.295, 1.358, 11.936], [8.843, 1.992, 6.001], [10.344, 5.91, 5.718], [7.461, 5.685, 8.533], [9.013, 8.357, 5.98], [1.593, 8.544, 7.704], [6.941, 8.087, 10.617], [6.5, 4.325, 5.38], [5.654, 8.783, 9.693], [0.495, 2.007, 12.002], [5.953, 2.95, 5.982], [1.664, 7.819, 9.127], [6.031, 7.681, 11.93], [3.918, 0.04, 8.567], [9.941, 5.573, 9.931], [10.013, 6.926, 10.808], [4.291, 8.921, 8.928], [9.634, 3.344, 5.511], [9.035, 6.769, 6.182], [1.346, 0.962, 8.373], [6.274, 4.268, 14.031], [5.667, 1.067, 11.626], [6.416, 5.857, 5.802], [0.327, 8.097, 9.977], [2.049, 9.017, 6.222], [7.135, 1.507, 9.521], [10.226, 0.905, 8.404], [7.071, 6.675, 9.737], [4.352, 7.884, 7.674], [3.193, 3.701, 6.33], [1.81, 6.236, 8.934], [6.101, 7.428, 13.482], [0.735, 9.336, 5.364], [2.956, 8.544, 9.858], [7.877, 4.434, 14.267], [9.304, 1.963, 7.57], [9.186, 4.995, 18.289], [8.743, 6.346, 7.755], [9.842, 10.011, 7.677], [9.969, 6.524, 14.791], [4.4, 3.028, 5.417], [10.365, 10.048, 12.205], [3.531, 5.275, 6.811], [5.31, 3.229, 10.179], [5.8, 3.446, 12.75], [7.236, 1.981, 5.666], [2.794, 10.474, 6.329], [9.833, 9.723, 6.077], [7.792, 6.409, 5.227], [7.117, 0.717, 10.956], [7.504, 9.665, 10.87], [3.943, 6.858, 6.437], [9.916, 0.858, 9.963], [7.516, 4.09, 8.85], [0.338, 6.612, 12.177], [2.828, 7.73, 5.624], [3.059, 2.506, 7.452], [2.815, 0.906, 7.682], [4.998, 10.154, 16.788], [2.694, 8.558, 19.83], [5.534, 0.576, 19.394], [2.966, 0.573, 18.757], [5.75, 3.538, 15.418], [0.744, 6.029, 23.043], [7.711, 5.347, 18.825], [0.843, 7.734, 19.376], [4.334, 9.548, 18.571], [2.495, 8.693, 21.938], [7.743, 6.03, 23.043], [7.916, 10.2, 18.37], [9.594, 8.507, 19.897], [7.744, 7.282, 21.459], [6.011, 3.094, 19.758], [9.493, 8.693, 21.941], [8.392, 7.858, 16.798], [7.742, 4.558, 21.655], [5.99, 3.442, 21.945], [0.742, 9.808, 21.655], [9.492, 4.882, 23.47], [7.745, 0.777, 23.049], [7.741, 2.031, 21.467], [6.356, 5.872, 16.522], [0.743, 0.776, 23.049], [5.998, 10.13, 23.47], [2.493, 4.88, 23.473], [3.568, 9.727, 14.689], [2.604, 3.401, 19.807], [7.746, 9.81, 21.652], [4.66, 5.077, 18.562], [1.327, 0.574, 17.432], [10.01, 3.872, 19.109], [5.988, 2.074, 23.421], [2.228, 0.401, 15.791], [2.491, 7.322, 23.411], [4.121, 2.211, 19.299], [5.993, 7.325, 23.413], [4.242, 6.029, 23.041], [8.74, 9.931, 16.418], [4.24, 4.556, 21.653], [9.491, 10.128, 23.473], [9.495, 2.072, 23.421], [5.785, 1.364, 16.055], [8.978, 4.623, 16.718], [1.467, 4.377, 18.414], [2.49, 2.07, 23.424], [8.139, 6.261, 15.48], [5.99, 4.884, 23.467], [6.187, 4.237, 17.658], [7.28, 2.384, 17.583], [10.09, 9.189, 15.179], [2.491, 3.439, 21.948], [0.743, 7.281, 21.458], [4.243, 7.282, 21.458], [2.496, 10.127, 23.468], [5.743, 5.839, 13.878], [9.496, 7.323, 23.415], [0.697, 3.123, 14.477], [9.936, 0.986, 16.878], [0.743, 2.029, 21.466], [4.628, 2.594, 17.39], [5.631, 8.346, 19.721], [9.491, 3.441, 21.947], [3.997, 6.693, 19.438], [4.24, 2.03, 21.466], [5.996, 8.693, 21.939], [1.61, 2.626, 17.4], [4.245, 0.777, 23.048], [4.248, 9.809, 21.654], [2.047, 5.378, 16.793], [7.3, 1.372, 19.306], [0.743, 4.556, 21.656], [1.426, 4.237, 12.49], [0.87, 9.018, 17.794], [7.599, 0.692, 15.382], [10.264, 6.271, 18.275], [2.119, 6.051, 19.489], [4.48, 1.166, 14.653], [3.398, 2.437, 11.938], [4.02, 7.699, 17.74], [5.036, 8.236, 14.382], [0.721, 7.482, 16.15], [2.897, 9.914, 12.944], [2.511, 8.047, 15.276], [8.622, 7.591, 11.333], [9.715, 8.233, 13.253], [3.055, 4.734, 14.114], [7.706, 7.794, 18.97], [2.196, 0.549, 11.304], [9.293, 2.726, 15.372], [3.932, 6.311, 15.607], [2.774, 2.892, 15.348]]}, "notes_on_the_results": {"known_limit": "Where our DFT code holds a lanthanide's 4f shell in the core, it uses pslibrary's PAW files with an added f projector. That projector was set by agreement with VASP, so a repeat in VASP isn't wholly independent. "}, "run_times": ["melt and quench of 2 cells with the learned potential PET-MAD, 64 runs (164 atoms): 3,929 to 6,379 s each on 4 vCPUs (AMD EPYC).", "r²SCAN relaxation in our DFT code, 128 runs (164 atoms): 197 to 1,053 s each on 16 vCPUs (AMD EPYC, Intel Xeon).", "HSE06 single point in our DFT code, 4 runs (164 atoms): 778 to 956 s each on 16 vCPUs (AMD EPYC, Intel Xeon)."]}